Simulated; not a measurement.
{"formula": "Cs4GaBr7", "space_group": "C2", "property": "spin–orbit splittings at the band edges", "method": {"name": "r²SCAN with spin–orbit coupling", "program": "dft", "known_error": "In our tests on 11 semiconductors with no atom heavier than tellurium, r²SCAN's split-off energies were typically 5% under the measured ones (in Carrier and Wei, arXiv:cond-mat/0403409), while its gaps are usually too narrow, and its spin splittings have had only one test against measurement (Sakano et al., arXiv:1205.3005)."}, "notes": ["The bands, and so the gap, were made self-consistent with spin–orbit coupling, with no atom moved.", "The remaining notes are on the crystal's structure and ground state.", "The gap of a halide in r²SCAN+rVV10 is typically 25 to 35% too narrow, by our tests."], "structure": {"cell": {"a": 15.051, "b": 7.145, "c": 10.45, "beta": 119.95}, "sites": [["Cs", "4c", 0.1328, 0.0078, 0.8249], ["Cs", "4c", 0.148, 0.5, 0.5171], ["Ga", "2a", 0, 0.4866, 0], ["Br", "2a", 0, 0.8128, 0], ["Br", "4c", 0.0966, 0.5018, 0.8324], ["Br", "4c", 0.122, 0.9979, 0.4782], ["Br", "4c", 0.1345, 0.3057, 0.1766]], "relaxed_in": "r²SCAN+rVV10", "starting_structure": "a guess, made by putting other elements into a known structure and scaling its cell"}, "values": {"r²SCAN_gap_without_the_coupling_eV": 2.98, "r²SCAN_gap_with_the_coupling_eV": 2.91, "valence_top_at": "Γ", "conduction_bottom_at": "Γ", "valence_spin_splitting_meV": 3, "valence_spin_splitting_coefficient_α_eV_Å": "under 0.05", "conduction_spin_splitting_meV": 0, "conduction_spin_splitting_coefficient_α_eV_Å": "under 0.05"}, "ground_state": {"method": "r²SCAN+rVV10", "program": "dft", "energy_above_hull_meV_per_atom": 84, "magnetic_order": "none"}, "notes_on_the_results": {"notes": ["Without the coupling, neither edge is a threefold level that lies clear of the other bands, so no split-off energy is given.", "Spins at the valence edge: the band's two branches lie 2.8 meV apart. The edge lies 0.049 Å⁻¹ from Γ, where time reversal makes them meet, and under 1 meV higher than the band there. Near Γ they have no splitting that is linear in k, or one with a coefficient under 0.05 eV Å. The fit gives about 0.028, which is too small to be resolved here.", "Spins at the conduction edge: the band's two branches lie within 1 meV of each other. Near Γ they have no splitting that is linear in k, or one with a coefficient under 0.05 eV Å. The fit gives about 0.032, which is too small to be resolved here."]}, "run_times": {"this_property": ["r²SCAN single point (12 atoms, 24 k-points): 18 s on 4 vCPUs (Intel Xeon).", "r²SCAN single point (12 atoms, 100 k-points): 5 s on 16 vCPUs (AMD EPYC).", "r²SCAN single point with band energies (12 atoms, 24 k-points, bands at 64 k-points): 20 s on 16 vCPUs (Intel Xeon).", "r²SCAN single point with band energies (12 atoms, 24 k-points, bands at 11 k-points): 21 s on 4 vCPUs (Intel Xeon).", "r²SCAN+SOC single point with band energies (12 atoms, 24 k-points, with a search for the band edges over many further k-points): 35 s on 16 vCPUs (AMD EPYC).", "Together these used 19 vCPU-minutes."]}}